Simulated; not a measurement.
{"formula": "CuMn2(PO4)2", "space_group": "P-1", "property": "electronic permittivity and Born charges", "method": {"name": "HSE06 perturbation theory, with the ions held, on the structure from r²SCAN+U (U = 1.7 eV on Mn), in its magnetic order", "program": "dft", "known_error": "In our tests of HSE06 on 15 magnetic insulators, beside four in which it gave no value or didn't finish, the electronic permittivity was typically 6% from the measured one, and no crystal's mean error was much over 10%, except in two compounds of Eu, whose values were 20 and 51% too high."}, "notes": ["The indices and the reflectance, at normal incidence, hold well below the gap and above the vibrations, and the polarisability is by Clausius and Mossotti's relation. A single permittivity is a mean over directions, and the single index and the reflectance follow from the mean electronic permittivity. The principal indices are listed lowest first, and the birefringence is their spread.", "Tensors have x along a and y in the plane of a and b, and a Born tensor is that of the atom at its site's listed position, with a row for each direction of the field. An element's sites are numbered in the structure's order.", "The structure's stability wasn't tested in HSE06.", "The remaining notes are on the crystal's structure and ground state.", "r²SCAN+U can choose the wrong magnetic order, or give one to a crystal that really has none."], "caution": "Some of these results are doubtful; see the notes after them.", "structure": {"cell": {"a": 4.818, "b": 5.439, "c": 6.585, "alpha": 72.63, "beta": 86.68, "gamma": 69.2}, "sites": [["Cu", "1a", 0, 0, 0], ["Mn", "2i", 0.2891, 0.2633, 0.3064], ["P", "2i", 0.3663, 0.3369, 0.7805], ["O", "2i", 0.1721, 0.6328, 0.6696], ["O", "2i", 0.235, 0.2222, -0.0057], ["O", "2i", 0.3217, 0.6637, 0.1668], ["O", "2i", 0.3936, 0.1478, 0.6409]], "relaxed_in": "r²SCAN+U (U = 1.7 eV on Mn)", "starting_structure": "a calculated one from the Open Quantum Materials Database"}, "values": {"electronic_permittivity": 3.05, "refractive_index": 1.75, "principal_refractive_indices": [1.679, 1.755, 1.807], "birefringence": 0.128, "reflectance_below_the_gap": 0.074, "electronic_polarisability_Å3_per_formula_unit": 14.9, "electronic_permittivity_tensor": [[3.18, -0.04, 0.12], [-0.04, 3.07, -0.12], [0.12, -0.12, 2.9]], "born_charges_e": [{"site": "Cu", "mean": 1.99, "tensor": [[2.55, 0, 0.29], [0.02, 2.05, -0.44], [0.15, -0.55, 1.35]]}, {"site": "Mn", "mean": 2.43, "tensor": [[2.24, -0.04, 0.13], [-0.2, 2.46, 0.04], [0.22, 0.03, 2.57]]}, {"site": "P", "mean": 3.52, "tensor": [[3.77, -0.03, -0.26], [-0.02, 3.37, -0.12], [0.1, 0.26, 3.42]]}, {"site": "O1", "mean": -1.68, "tensor": [[-1.86, 0.42, -0.12], [0.46, -1.87, 0.33], [-0.14, 0.26, -1.29]]}, {"site": "O2", "mean": -1.72, "tensor": [[-1.79, -0.34, 0.62], [-0.29, -1.32, 0.06], [0.36, 0.03, -2.05]]}, {"site": "O3", "mean": -1.73, "tensor": [[-2.49, -0.01, -0.33], [0.01, -1.49, 0.34], [-0.4, 0.27, -1.23]]}, {"site": "O4", "mean": -1.81, "tensor": [[-1.14, 0.01, -0.18], [0.02, -2.17, -0.43], [-0.21, -0.57, -2.1]]}]}, "ground_state": {"method": "r²SCAN+U", "program": "dft", "energy_above_hull_meV_per_atom": 0, "magnetic_order": "ferrimagnetic"}, "notes_on_the_results": {"notes": ["Where the gap without exact exchange is narrow or closed, as it is here, HSE06's electronic permittivity can be far off.", "The remaining notes are on the crystal's structure and ground state.", "The crystal has moments on Cu, which has no U, and in our tests on such compounds the gap in r²SCAN+U was typically a third of HSE06's."]}, "run_times": {"this_property": ["HSE06 single point (13 atoms, 60 k-points, spin-polarised): 40 s on 16 vCPUs (AMD EPYC).", "HSE06 DFPT permittivity and Born charges with their ground state (13 atoms, 60 k-points, further k-points of its own for the field's response, spin-polarised): 4.5 min on 32 vCPUs (AMD EPYC).", "Together these used 2.6 vCPU-hours."]}}